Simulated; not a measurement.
{"formula": "LaTiAsO2", "space_group": "Cmcm", "property": "lattice thermal conductivity", "of": {"temperature_K": 600}, "method": {"name": "the phonons' Boltzmann equation with three-phonon, four-phonon and isotope scattering but none by electrons, and wave-like tunnelling between branches, on forces from r²SCAN", "program": "The DFT code, phono3py 4.13 and FourPhonon 1.3, with our own scripts for the force constants", "known_error": "In our test of r²SCAN near 300 K on 7 crystals with such strongly damped phonons, it was typically a factor of 1.4 from the measured value, and mostly too low. None of those was a metal or a magnet, or held hydrogen."}, "notes": ["The crystal is taken as perfectly ordered, and any mixing of its elements on one kind of site, as in a solid solution, would usually lower the conductivity, and greatly if their masses differ widely.", "The conductivity is a mean over directions, for the perfect lattice as it is at 0 K, whether or not that survives to this temperature.", "The force constants were fitted to the forces in 128 randomly displaced supercells, without the long-range forces of Born charges, which need a gap.", "In r²SCAN the crystal has no gap, or one of under 0.1 eV. Heat that electrons carry, which is most of a good metal's, is left out, and so is their scattering of phonons. In our test, InAs, InSb and black phosphorus, whose calculated gaps are under 0.1 eV, came within 13% of their measured conductivities. Cu, TiC and θ-TaN came within 15% of the lattice's part in published calculations that have that scattering, but W was 4 times as high. Al was about 2 to 3.5 times as high as published even without it. TiN, HfN, TaC and NbC, which were checked for their high values, were 4 to 9 times as high as published lattice parts.", "The strongest bonds set the cubic forces' share, which says little of a loosely held atom.", "The carriers' medians are weighted by the heat that each mode carries, and that of the free path needn't be the product of the other two. These medians follow whichever modes still carry the heat, so more scattering can raise them.", "Branches are counted from the lowest at each wavevector.", "The phonons' mesh has 910 wavevectors, and a listed mode's share of the heat is that of all its equivalent wavevectors together. The modes nearest Γ also stand for the longer waves that the mesh misses, so their shares, and those of the lowest frequencies, depend on the mesh. The four-phonon rates are sampled at random, so the lifetime and share of a mode that is scattered mostly that way can be far off.", "Tunnelling between branches is in the conductivity, and is left out of the shares of the heat and of the medians.", "The heat capacity and the diffusivity too are the vibrations' alone.", "The supercells' electrons are smeared by 0.2 eV, which weakens any anomaly that comes from the Fermi surface.", "Wavevectors q are in the reciprocal axes of the conventional cell."], "caution": "Some of these results are doubtful; see the notes after them.", "values": {"conductivity_W_per_m_K": 3.4, "conductivity_by_axis_W_per_m_K": {"a": 3.6, "b": 3.4, "c": 3.3}, "isotopically_pure_conductivity_W_per_m_K": 3.4, "conductivity_in_100_nm_grains_W_per_m_K": 2.7, "conductivity_by_axis_within_one_100_nm_grain_W_per_m_K": {"a": 3.0, "b": 2.5, "c": 2.7}, "frequency_below_which_heat_is_carried_in_100_nm_grains_cm-1": {"50%": 89, "90%": 251}, "percent_of_heat_by_the_lowest_three_branches_in_100_nm_grains": 58, "lattice_thermal_diffusivity_mm2_per_s": 1.4, "isochoric_heat_capacity_MJ_per_m3_K": 2.51, "heat_carriers": {"median_free_path_nm": 12, "median_speed_km_per_s": 3.0, "median_lifetime_ps": 3.7, "percent_of_heat_capacity_that_carries_half_the_heat": 1.4}, "frequency_below_which_heat_is_carried_cm-1": {"50%": 77, "90%": 201}, "percent_of_heat_by_frequency_cm-1": {"0 to 50": 29, "50 to 100": 36, "100 to 150": 19, "150 to 200": 7, "200 to 250": 2, "250 to 300": 1, "300 to 350": 2, "over 350": 5}, "percent_of_heat_by_branch": {"1": 23, "2": 19, "3": 25, "4": 2, "5": 2, "6": 2, "7 to 30": 27}, "modes_that_carry_the_most_heat": [{"branch": 3, "at": "q = (0, 1/5, 0)", "equivalent_wavevectors": 2, "frequency_cm-1": 37, "speed_km_per_s": 6.3, "lifetime_ps": 32, "percent_of_heat": 3.6}, {"branch": 3, "at": "q = (1/13, 1/5, 0)", "equivalent_wavevectors": 4, "frequency_cm-1": 52, "speed_km_per_s": 5.8, "lifetime_ps": 13, "percent_of_heat": 2.5}, {"branch": 3, "at": "q = (0, 0, 1/7)", "equivalent_wavevectors": 2, "frequency_cm-1": 38, "speed_km_per_s": 5.6, "lifetime_ps": 22, "percent_of_heat": 2.5}, {"branch": 3, "at": "q = (0, 1/5, 1/7)", "equivalent_wavevectors": 4, "frequency_cm-1": 51, "speed_km_per_s": 5.6, "lifetime_ps": 12, "percent_of_heat": 2.1}, {"branch": 2, "at": "q = (0, 1/5, 0)", "equivalent_wavevectors": 2, "frequency_cm-1": 20, "speed_km_per_s": 3.4, "lifetime_ps": 60, "percent_of_heat": 2.0}, {"branch": 3, "at": "q = (1/13, 0, 0)", "equivalent_wavevectors": 2, "frequency_cm-1": 38, "speed_km_per_s": 5.6, "lifetime_ps": 16, "percent_of_heat": 1.9}, {"branch": 1, "at": "q = (1/13, 0, 0)", "equivalent_wavevectors": 2, "frequency_cm-1": 23, "speed_km_per_s": 3.4, "lifetime_ps": 40, "percent_of_heat": 1.7}, {"branch": 3, "at": "q = (1/13, 1/5, 1/7)", "equivalent_wavevectors": 8, "frequency_cm-1": 66, "speed_km_per_s": 5.5, "lifetime_ps": 4.8, "percent_of_heat": 1.5}], "heat_capacity_weighted_anharmonic_linewidth_percent_of_frequency": 4.0, "cubic_forces_at_classical_thermal_displacements_percent_of_harmonic": 23, "four_phonon_percent_of_heat_carrying_phonons_scattering": 16, "tunnelling_percent_of_conductivity": 8}, "structure": {"cell": {"a": 3.796, "b": 11.726, "c": 7.131}, "sites": [["La", "4c", 0, 0.2733, 0.25], ["Ti", "4a", 0, 0, 0], ["As", "4c", 0, 0.5441, 0.25], ["O", "8f", 0, 0.1583, 0.5503]], "relaxed_in": "r²SCAN", "starting_structure": "a guess, made by putting other elements into another crystal's structure, and relaxing or resizing it with learned potentials"}, "ground_state": {"method": "r²SCAN", "program": "dft", "energy_above_hull_meV_per_atom": 0, "magnetic_order": "none"}, "notes_on_the_results": {"notes": ["The conductivity would be 23% higher without four-phonon scattering, and unchanged in the relaxation-time approximation.", "Our own correction for the longest sound waves, which phono3py's mesh samples poorly, gives 10% of the conductivity.", "The grains' walls are taken to scatter every phonon. The conductivity in grains includes 0.28 W/(m K) of tunnelling, which was calculated again with the walls' scattering added to the modes' widths. The values by axis within one grain include tunnelling.", "Tunnelling isn't calculated again for the mean values without four-phonon scattering and with one isotope of each element, but is held at 0.28 W/(m K).", "By the fitted force constants, the lowest optical mode at Γ is 103 cm⁻¹, moving the atoms mostly along a, with 100% of its kinetic energy on Ti; and the lowest mode of the waves that double the cell, at q = (0, 0, 1/2), is 73 cm⁻¹, moving the atoms mostly along b, with 51% of its kinetic energy on La, 31% on As and 10% on Ti. A mode can be low because its atoms are heavy, so these shares needn't show which atom is held most loosely.", "At 600 K its phonons are strongly damped. Heat then also shifts their frequencies, which is left out, and can change the value by a third or more.", "A separate calculation of its harmonic spectrum, by frozen waves, found no imaginary mode at its own wavevectors.", "The remaining notes are on the crystal's structure and ground state.", "The ground state's bands, in r²SCAN, touch or overlap only slightly, and that functional can close a real gap."]}, "run_times": {"this_property": ["Drawing of randomly displaced supercells: 1 s on 4 vCPUs (AMD EPYC).", "r²SCAN single point, 132 runs: from 12 s (30 atoms, 3×3×3 k-mesh) to 61 s (50 atoms, 60 k-points) on 16 vCPUs (AMD EPYC), summing to 61 min.", "phono3py and FourPhonon, phonon Boltzmann transport with three-phonon scattering and randomly sampled four-phonon processes, after a fit of force constants to given forces (10 atoms, 910 three-phonon q-points): 3.7 min on 16 vCPUs (AMD EPYC).", "Together these used 17 vCPU-hours."]}}